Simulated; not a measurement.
{"formula": "CsPrS2", "space_group": "P6_3/mmc", "property": "electric field gradients and quadrupole couplings", "method": {"name": "r²SCAN+rVV10", "program": "our DFT code", "known_error": "In our tests on 74 crystals, 83 quadrupole couplings of various elements lay typically 10% from the measured ones, and within 25% four times in five, though small ones can be far off."}, "notes": ["The gradients are for atoms at rest. Vzz is the tensor's principal value of largest size. A coupling is the size of eQVzz/h, for the isotope's tabulated quadrupole moment Q (Stone, IAEA, INDC(NDS)-0833, 2021).", "Any hyperfine field from the 4f moments of Pr is left out.", "The remaining notes are on the crystal's structure and ground state.", "Pr is calculated as trivalent, with its 4f electrons held in the core, so their moment and levels are left out. Its PAW file is pslibrary's, regenerated with an added f projector that was set by agreement with VASP.", "The gap in r²SCAN+rVV10 is usually too narrow, but the 4f levels that are left out, above all Pr's and Tb's, can really lie inside a wide gap, and make the real one narrower still."], "structure": {"cell": {"a": 4.24, "c": 16.103}, "sites": [["Cs", "2c", "1/3", "2/3", 0.25], ["Pr", "2a", 0, 0, 0], ["S", "4f", "1/3", "2/3", 0.5953]], "relaxed_in": "r²SCAN+rVV10", "starting_structure": "a calculated one from the Materials Project"}, "values": {"sites": {"Cs": {"Vzz_1e21_V_per_m2": -14.9, "asymmetry": 0.0, "isotope": "133Cs", "quadrupole_coupling_size_MHz": 1.23, "highest_NQR_line_MHz": 0.264}, "Pr": {"Vzz_1e21_V_per_m2": null}, "S": {"Vzz_1e21_V_per_m2": 0.039, "asymmetry": 0.0, "Vzz_axis": "along c", "isotope": "33S", "quadrupole_coupling_size_MHz": 0.065, "highest_NQR_line_MHz": 0.033}}}, "ground_state": {"method": "r²SCAN+rVV10", "program": "our DFT code", "energy_above_hull_meV_per_atom": 0, "magnetic_order_without_4f_moments": "none"}, "notes_on_the_results": {"notes": ["In 10²¹ V/m², Vzz comes out as +4.75 (asymmetry 0.00) at Pr. That isn't given as a value, since the 4f electrons are frozen as a round shell, which leaves out their own gradient.", "By Löwdin's projections, S's p orbital along the axis of Vzz holds 1.59 electrons, and the two across it 1.61 each on average. These counts move charge from anions to cations, so they compare only between sites with like neighbours, and to about 0.03 electron. In our tests an imbalance of under 0.2 electron followed the gradient poorly."]}, "run_times": {"this_property": ["Our DFT code, r²SCAN+rVV10 single point with electric field gradients (8 atoms, 243 k-points): 12 s on 4 vCPUs (AMD EPYC).", "Our DFT code, r²SCAN+rVV10 single point (8 atoms, 243 k-points): 17 s on 4 vCPUs (AMD EPYC).", "Together these used 1.9 vCPU-minutes."]}}